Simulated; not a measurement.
{"material": "amorphous Si₂N₂O", "defect": "Sn in place of Si", "method": "These results are calculated by density functional theory, in the hybrid HSE06 unless a key names another functional. The film is modelled by 6 periodic cells, with no surface, which were chosen from 32 for a low energy, a wide gap and few dangling bonds. First the learned potential PET-MAD-S 1.6 quenched 1 from the melt at about 60 K/ps, with springs to keep hot anions from pairing; learned NEP potentials quenched 5 from the melt at about 4 K/ps and a chosen density, with springs against gas molecules, and the learned PET-MAD-S 1.6 annealed those. r²SCAN then aged each by keeping whichever of over 100 local disturbances lowered it, and r²SCAN+rVV10 relaxed it to zero stress. Plain r²SCAN then relaxed its atoms once more. Each site is a random Si atom of a cell. The film only relaxes about the defect, and isn't melted or annealed with it, so an impurity that was there during growth may be bonded otherwise. Our plane-wave PAW DFT code relaxed each charge at fixed volume and spin, first in r²SCAN (500 eV) from distorted starts and from the neighbouring charges' structures, and then in HSE06 (450 eV) from the best of those, at the k-point (¼, ¼, ¼), with Γ too for the band edges. Spin–orbit coupling and zero-point motion are left out. Charged cells have Kumagai and Oba's correction, and vertical levels that of Gake et al., both in our own code, with the film's dielectric constants from perturbation theory in r²SCAN, at Γ in one to three of its cells.", "known_error": "In our tests, mostly on vacancies, H and main-group guests in oxides and nitrides, a site's thermodynamic level in HSE06 moved by 0.05 eV in VASP at the same structures (root mean square), by 0.2 in a cell four times as large, and by 0.2 with 60% more starts, which moved a mean of six sites by 0.1. Most hardly moved, and a few by 1 eV or more. Those starts moved HSE06's vertical levels by 0.4 eV, and formation energies in both HSE06 and r²SCAN by 0.2, apart from two sites in Si₃N₄. Where we compared them, HSE06's gaps of such cells lay from about 1.5 eV under measured ones (SiO₂ and AlN) to about 1 over (Nb₂O₅), so whether a level near an edge is in a real film's gap isn't settled.", "check_against_measurements": "We found no measured level of an identified defect in an amorphous nitride. In HSE06, eleven vertical levels in amorphous oxides were 0.9 eV from measured absorption, photoemission and detrapping energies (root mean square), which misses our bar of 0.6, though an absorption also has the attraction that these leave out. The error in a change was 1.2 eV, against 2.1 for predicting none. HSE06's thermodynamic levels in two silicate glasses failed against redox potentials in melts: under 80% of pairs were in order, and changes were worse than predicting none. A melt compensates each charge and these cells don't, and the errors follow the defect's charge, by about 1 eV for each unit.", "definitions": "A level is the Fermi level at which two relaxed charges are equal in energy, whatever barrier lies between them. A vertical level keeps the atoms of its first charge, and has no attraction between electron and hole. Each method's edges are its own highest filled and lowest empty levels of the same cell with nothing added. They can be tail states, and they and the film's own traps can lie on the miscoordinated atoms that a fast quench leaves. U is the level at which a charge gains an electron less that at which it loses one. It is given only at sites where every carrier is on or beside the defect, and the spin on the Sn changes in both steps with no bond between anions made or broken, so its mean needn't be the difference of the mean levels. A carrier counts as spread if under about half of it lies in a sphere of 15 atoms' volume. So small a cell can't hold a shallow, hydrogen-like state. A state with no unpaired electron is spin-restricted. Each method has its own state of each charge, which is the lowest that it found, except that one with a spread carrier has to be 0.7 eV lower to count, and one with a carrier trapped elsewhere 0.5 eV. Charges that weren't tried can be lower, as the film itself can trap further carriers. A bond is any contact within 0.45 Å of the covalent radii's sum that no third atom bridges at over 80°. Formation energies have the Fermi level at the method's own valence edge, and exchange atoms with grey Sn and Si. They leave out what the glass itself gained, where undoing the defect shows a gain. If the Sn held all the change, its formal valence would be the charge plus 4. An atom's spin or share is that in its Voronoi cell.", "charges_tried": ["+1", "0", "−1", "−2"], "site": "5 of 6", "place_angstrom": [10.75, 4.36, 0.34], "bonds_of_the_Si_that_was_there_in_r2scan": "N at 1.68, N at 1.68, N at 1.72, N at 1.94 Å", "the_host_cells_atoms_by_number_of_bonds_in_r2scan": {"N": {"2": 1, "3": 41, "4": 2}, "O": {"2": 22}, "Si": {"4": 43, "5": 1}}, "structure_before_relaxing_made_from_the_r2scan_host": {"lattice_angstrom": [[11.337, 0.254, -0.166], [0.25, 10.984, -0.148], [-0.163, -0.148, 10.613]], "positions_angstrom": {"N1": [8.77, 9.13, 2.86], "N2": [8.17, 6.69, 4.06], "N3": [2.21, 6.44, 2.21], "N4": [10.74, 3.15, 1.56], "N5": [10.92, 9.67, 0.27], "N6": [0.51, 2.91, 10.1], "N7": [9.17, 7.46, 9.51], "N8": [11.46, 5.09, 3.51], "N9": [9.17, 4.62, 10.14], "N10": [5.64, 9.97, 2.73], "N11": [2.77, 4.83, 10.33], "N12": [8.68, 7.69, 6.68], "N13": [3.48, 1.18, 2.65], "N14": [6.34, 8.63, 5.38], "N15": [10.79, 10.63, 2.88], "N16": [7.32, 0.22, 6.13], "N17": [9.13, 4.55, 5.44], "N18": [8.39, 0.29, 0.86], "N19": [7.36, 4.24, 8.06], "N20": [2.13, 9.41, 2.17], "N21": [6.39, 2.25, 1.66], "N22": [6.63, 4.73, 0.22], "N23": [3.69, 10.61, 0.24], "N24": [2.83, 3.4, 8.26], "N25": [6.66, 5.74, 5.85], "N26": [4.66, 9.15, 8.93], "N27": [-0.02, 8.02, 7.86], "N28": [7.24, 9.33, 8.19], "N29": [7.6, 2.59, 5.81], "N30": [10.2, 1.32, 5.37], "N31": [10.31, 1.21, 9.96], "N32": [4.44, 4.2, 2.03], "N33": [9.78, 2.94, 7.61], "N34": [3.45, 2.3, 0.21], "N35": [5.73, 0.41, 10.11], "N36": [-0.3, 5.66, 1.09], "N37": [4.19, 8.08, 0.94], "N38": [4.15, 10.43, 4.59], "N39": [1.0, 0.55, 1.45], "N40": [5.65, 1.64, 4.31], "N41": [7.08, 4.03, 3.27], "N42": [8.21, 1.09, 3.54], "N43": [3.41, 0.74, 8.56], "N44": [2.04, 3.66, 2.07], "O45": [8.64, 6.83, 1.38], "O46": [0.62, 1.98, 3.82], "O47": [2.84, 9.79, 6.75], "O48": [6.75, 6.8, 8.35], "O49": [4.02, 7.91, 3.65], "O50": [6.67, 9.06, 0.22], "O51": [5.06, 2.29, 6.97], "O52": [0.52, 1.46, 7.72], "O53": [2.27, 8.54, 9.3], "O54": [2.73, 1.44, 6.12], "O55": [5.36, 10.58, 6.89], "O56": [0.43, 7.13, 10.02], "O57": [11.25, 7.84, 2.88], "O58": [0.29, 3.57, 5.98], "O59": [11.05, 6.5, 5.73], "O60": [10.46, 8.98, 5.14], "O61": [1.41, 10.69, 4.75], "O62": [4.72, 5.31, 7.98], "O63": [9.66, 9.9, 8.8], "O64": [2.25, 6.2, 8.05], "O65": [7.69, 2.3, 9.94], "O66": [6.42, 7.59, 2.35], "Si67": [3.5, 2.73, 1.89], "Si68": [10.39, 7.86, 6.36], "Si69": [8.01, 7.57, 2.63], "Si70": [0.58, 3.35, 2.93], "Si71": [7.11, 1.43, 0.35], "Si72": [10.76, 5.04, 5.11], "Si73": [2.3, 3.22, 9.9], "Si74": [8.93, 10.81, 2.35], "Si75": [6.29, 5.47, 7.53], "Si76": [9.74, 10.73, 10.17], "Si77": [7.59, 3.95, 9.79], "Si78": [2.58, -0.01, 1.77], "Si79": [4.69, 0.44, 3.59], "Si80": [3.08, 7.94, 2.29], "Si81": [6.16, 4.05, 1.64], "Si82": [10.33, 8.99, 3.55], "Si83": [6.17, 1.63, 5.98], "Si84": [8.44, 3.68, 6.85], "Si85": [0.15, 1.75, 0.7], "Si86": [1.32, 7.36, 8.69], "Si87": [8.49, 1.17, 5.27], "Si88": [0.49, 6.15, 2.53], "Si89": [9.52, 6.41, 0.11], "Si90": [6.78, 9.85, 6.6], "Si91": [10.94, 2.48, 6.42], "Si92": [6.19, 9.74, 9.46], "Si93": [2.82, 10.85, 5.51], "Si94": [10.83, 2.22, 8.73], "Si95": [7.42, 7.27, 5.51], "Si96": [6.92, 2.29, 3.3], "Si97": [4.01, 0.77, 10.15], "Si98": [7.69, 5.04, 4.53], "Si99": [-0.05, 0.58, 4.32], "Si100": [3.54, 8.89, 10.19], "Si101": [3.5, 2.04, 7.45], "Si102": [8.02, 7.8, 8.29], "Si103": [5.09, 9.05, 4.19], "Si104": [0.59, 9.96, 1.65], "Si105": [10.56, 8.5, 9.36], "Si106": [3.0, 5.06, 1.48], "Si107": [4.04, 10.19, 7.76], "Si108": [3.27, 5.05, 8.63], "Si109": [5.71, 8.76, 1.49], "Sn110": [10.75, 4.36, 0.34]}}, "gap_in_hse06_ev": 4.71, "gap_in_r2scan_ev": 3.81, "levels": [{"charges": "+1/0", "above_valence_edge_in_hse06_ev": 0.34, "below_conduction_edge_in_hse06_ev": 4.37, "above_valence_edge_in_r2scan_ev": -0.18, "notes_on_hse06": ["Here the spin changes on the atoms beside the Sn, and hardly on the Sn itself."]}, {"charges": "0/−1", "above_valence_edge_in_hse06_ev": 2.62, "below_conduction_edge_in_hse06_ev": 2.09, "above_valence_edge_in_r2scan_ev": 1.93}, {"charges": "−1/−2", "above_valence_edge_in_hse06_ev": 2.59, "below_conduction_edge_in_hse06_ev": 2.12, "above_valence_edge_in_r2scan_ev": 2.14}, {"charges": "0/−2", "above_valence_edge_in_hse06_ev": 2.6, "below_conduction_edge_in_hse06_ev": 2.11, "above_valence_edge_in_r2scan_ev": 2.04}], "vertical_levels": [{"from_charge": "+1", "to_charge": "0", "above_valence_edge_in_hse06_ev": 1.96, "below_conduction_edge_in_hse06_ev": 2.75}, {"from_charge": "0", "to_charge": "+1", "above_valence_edge_in_hse06_ev": -0.85, "below_conduction_edge_in_hse06_ev": 5.56, "notes_on_hse06": ["Here it lies within the valence band."]}, {"from_charge": "0", "to_charge": "−1", "above_valence_edge_in_hse06_ev": 3.86, "below_conduction_edge_in_hse06_ev": 0.85}, {"from_charge": "−1", "to_charge": "0", "above_valence_edge_in_hse06_ev": 1.5, "below_conduction_edge_in_hse06_ev": 3.21}, {"from_charge": "−1", "to_charge": "−2", "above_valence_edge_in_hse06_ev": 4.21, "below_conduction_edge_in_hse06_ev": 0.5}, {"from_charge": "−2", "to_charge": "−1", "above_valence_edge_in_hse06_ev": 1.74, "below_conduction_edge_in_hse06_ev": 2.97}], "u_by_charge_in_hse06_ev": {"−1": -0.03}, "states_in_hse06": [{"charge": "+1", "unpaired_electrons": 1, "carriers": "on or beside the defect", "lowest_of_the_charges_tried_at_fermi_levels": "below 0.34 eV", "formation_energy_in_r2scan_ev": 3.35, "correction_included_in_hse06_ev": 0.38, "bonds_of_the_added_Sn": "O at 1.97, N at 2.05, N at 2.07, N at 2.15, N at 2.54 Å", "atoms_with_most_spin": [{"atom": "N36", "spin": 0.78, "from_the_added_atom_angstrom": 2.5, "bonds": "Si at 1.71, Si at 1.75, Sn at 2.54 Å"}, {"atom": "O45", "spin": 0.11, "from_the_added_atom_angstrom": 2.0, "bonds": "Si at 1.60, Sn at 1.97 Å"}], "other_minima": [{"uncorrected_energy_over_this_in_hse06_ev": 0.62, "unpaired_electrons": 1}], "unpaired_electrons_tried_in_either_method": [1], "starts": {"HSE06": 3, "r²SCAN": 23}, "largest_force_ev_per_angstrom": 0.011, "relaxed_positions_of_atoms_that_moved_over_0.15_angstrom": {"N4": [10.62, 3.22, 1.74], "N5": [10.96, 9.81, 0.09], "N6": [0.71, 2.73, 10.05], "N7": [9.31, 7.54, 9.45], "N9": [9.29, 4.65, 9.92], "N22": [7.19, 4.62, 0.55], "N23": [3.48, 10.59, 0.14], "N26": [4.46, 9.07, 8.93], "N31": [10.2, 1.43, 10.01], "N36": [-0.26, 6.01, 1.09], "N39": [0.91, 0.69, 1.48], "O45": [9.0, 6.55, 1.76], "O48": [6.86, 6.66, 8.48], "O53": [2.01, 8.04, 9.74], "O56": [0.26, 5.9, 9.3], "O57": [11.42, 7.94, 3.08], "O63": [9.5, 10.19, 8.73], "O64": [2.39, 6.23, 7.9], "O66": [6.56, 7.52, 2.23], "Si76": [9.7, 10.96, 10.16], "Si77": [7.74, 3.9, 9.67], "Si85": [0.09, 2.01, 0.71], "Si86": [1.23, 7.05, 8.67], "Si89": [10.35, 6.24, -0.67], "Si92": [6.04, 9.66, 9.45], "Si100": [3.37, 8.8, 10.24], "Si105": [10.39, 8.88, 9.18], "Sn110": [9.19, 4.63, 1.35]}}, {"charge": "0", "unpaired_electrons": 0, "lowest_of_the_charges_tried_at_fermi_levels": "above 0.34 eV and below 2.60 eV", "formation_energy_in_r2scan_ev": 3.18, "bonds_of_the_added_Sn": "O at 1.98, N at 2.08, N at 2.10, N at 2.15, N at 2.24 Å", "unpaired_electrons_tried_in_either_method": [0], "starts": {"HSE06": 1, "r²SCAN": 16}, "largest_force_ev_per_angstrom": 0.014, "relaxed_positions_of_atoms_that_moved_over_0.15_angstrom": {"N4": [10.61, 3.19, 1.73], "N5": [10.98, 9.81, 0.08], "N6": [0.72, 2.72, 10.03], "N7": [9.38, 7.51, 9.42], "N9": [9.32, 4.62, 9.83], "N22": [7.24, 4.6, 0.54], "N23": [3.48, 10.59, 0.14], "N26": [4.47, 9.07, 8.94], "N28": [7.15, 9.22, 8.23], "N31": [10.2, 1.41, 9.99], "N35": [5.65, 0.3, 10.17], "N39": [0.9, 0.69, 1.46], "O45": [8.71, 6.65, 1.61], "O48": [6.9, 6.64, 8.48], "O53": [2.01, 8.05, 9.72], "O56": [0.31, 5.88, 9.19], "O63": [9.51, 10.17, 8.72], "O64": [2.45, 6.26, 7.88], "O65": [7.56, 2.23, 9.87], "Si76": [9.7, 10.94, 10.15], "Si77": [7.78, 3.88, 9.67], "Si85": [0.08, 2.01, 0.7], "Si86": [1.26, 7.06, 8.62], "Si89": [10.45, 6.18, -0.69], "Si92": [6.06, 9.63, 9.47], "Si100": [3.36, 8.8, 10.24], "Si105": [10.41, 8.86, 9.16], "Sn110": [9.34, 4.8, 1.29]}}, {"charge": "−1", "unpaired_electrons": 1, "carriers": "on or beside the defect", "formation_energy_in_r2scan_ev": 5.11, "correction_included_in_hse06_ev": 0.14, "bonds_of_the_added_Sn": "O at 2.10, N at 2.12, N at 2.18, N at 2.21 Å", "atoms_with_most_spin": [{"atom": "Sn110", "spin": 0.45}, {"atom": "N4", "spin": 0.13, "from_the_added_atom_angstrom": 2.2, "bonds": "Si at 1.67, Si at 1.69, Sn at 2.21 Å"}], "other_minima": [{"uncorrected_energy_over_this_in_hse06_ev": 0.09, "unpaired_electrons": 1}], "unpaired_electrons_tried_in_either_method": [1], "starts": {"HSE06": 2, "r²SCAN": 23}, "largest_force_ev_per_angstrom": 0.016, "relaxed_positions_of_atoms_that_moved_over_0.15_angstrom": {"N4": [10.68, 3.14, 1.73], "N5": [10.97, 9.79, 0.08], "N6": [0.74, 2.71, 10.02], "N7": [9.35, 7.52, 9.41], "N9": [9.25, 4.65, 9.96], "N22": [6.92, 4.68, 0.39], "N23": [3.52, 10.57, 0.16], "N26": [4.48, 9.06, 8.94], "N31": [10.23, 1.39, 9.99], "N36": [-0.32, 5.83, 1.14], "O46": [0.75, 2.04, 3.88], "O48": [6.85, 6.68, 8.43], "O53": [2.02, 8.04, 9.72], "O56": [0.26, 5.9, 9.28], "O57": [11.37, 7.91, 3.02], "O63": [9.51, 10.18, 8.73], "O64": [2.41, 6.22, 7.9], "Si76": [9.71, 10.95, 10.15], "Si85": [0.11, 2.0, 0.7], "Si86": [1.23, 7.04, 8.66], "Si89": [10.38, 6.2, -0.6], "Si92": [6.07, 9.64, 9.47], "Si100": [3.38, 8.79, 10.24], "Si105": [10.39, 8.86, 9.17], "Sn110": [9.3, 4.85, 1.46]}}, {"charge": "−2", "unpaired_electrons": 0, "carriers": "on or beside the defect", "lowest_of_the_charges_tried_at_fermi_levels": "above 2.60 eV", "formation_energy_in_r2scan_ev": 7.25, "correction_included_in_hse06_ev": 0.74, "bonds_of_the_added_Sn": "N at 2.07, N at 2.19, N at 2.25 Å", "unpaired_electrons_tried_in_either_method": [0, 2], "starts": {"HSE06": 1, "r²SCAN": 39}, "largest_force_ev_per_angstrom": 0.012, "relaxed_positions_of_atoms_that_moved_over_0.15_angstrom": {"N4": [10.8, 2.93, 1.78], "N6": [0.73, 2.67, 10.02], "N9": [8.99, 4.69, 10.2], "N22": [6.45, 4.68, 0.22], "N36": [-0.53, 5.77, 1.3], "N41": [6.85, 4.0, 3.39], "O45": [8.47, 7.02, 1.18], "O46": [0.85, 1.98, 3.96], "O57": [11.39, 7.9, 3.06], "Sn110": [9.35, 4.41, 1.73]}}]}